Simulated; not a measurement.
{"formula": "MgNb2O6", "space_group": "Pbcn", "property": "point defect", "of": {"defect": "Nb on Mg's site"}, "method": {"name": "DD-RSH-CAM supercell at one k-point, with the atoms relaxed from where r²SCAN left them after a search in PBEsol, and corrected for its size, with r²SCAN's changes of energy in a larger supercell of 288 atoms", "program": "VASP 6.6.1, with our DFT code for the band gap and the permittivities, and pydefect 0.10.1 for the correction", "known_error": "This sort of defect wasn't checked systematically, but donors' levels deeper than 0.1 eV were 0.4 eV from measured ones on average, and anion vacancies' 0.2 eV; those tests had no larger supercell and no relaxation in the hybrid."}, "notes": ["Charges from +3 to −3 were calculated, in a supercell of 144 atoms whose images lie 11.4 Å apart. There, at one mean-value k-point, away from Γ, VASP relaxed 47 defect structures with PBEsol, and then, with r²SCAN, the best at each charge that the defect held. A relaxation stops, often at its first step in the second functional, once it is predicted to gain under 4 meV more in the first or 8 meV in the second, and that gain is counted. One that runs out of steps may have up to 50 meV left. The size correction (after Kumagai and Oba) uses a static permittivity of 14 to 32 by axis.", "Where Nb has a partly filled d or f shell, its levels are less sure, since its starting structures and spins come from semilocal functionals, and a hybrid too can misplace such a shell.", "Each charge's spin was chosen at a k-point that splits degenerate levels, and in PBEsol unless another came close there, so a higher one may be the true one. Only the nearest neighbours are listed, so longer bonds may be left out.", "The remaining notes are on the crystal's structure and ground state.", "In a wide-gap oxide of Ti, V, Nb, Ta, Mo or W, the gap in r²SCAN is typically 0 to 15% below the measured edge of absorption, by our tests."], "structure": {"cell": {"a": 14.218, "b": 5.716, "c": 5.028}, "sites": [["Mg", "4c", 0, 0.1655, 0.25], ["Nb", "8d", 0.1597, 0.3161, 0.748], ["O", "8d", 0.0793, 0.1154, 0.5904], ["O", "8d", 0.0958, 0.3948, 0.0714], ["O", "8d", 0.2444, 0.375, 0.4202]], "relaxed_in": "r²SCAN", "starting_structure": "a measured one from the Crystallography Open Database"}, "values": {"host_band_gap_eV": 6.53, "stable_charges": [3, 2, 1, 0, -1, -2, -3], "transition_levels": [{"charges": "+3/+2", "above_valence_band_eV": 4.02, "below_conduction_band_eV": 2.51}, {"charges": "+2/+1", "above_valence_band_eV": 4.61, "below_conduction_band_eV": 1.92}, {"charges": "+1/0", "above_valence_band_eV": 4.96, "below_conduction_band_eV": 1.57}, {"charges": "0/-1", "above_valence_band_eV": 5.11, "below_conduction_band_eV": 1.42}, {"charges": "-1/-2", "above_valence_band_eV": 5.2, "below_conduction_band_eV": 1.34}, {"charges": "-2/-3", "above_valence_band_eV": 5.32, "below_conduction_band_eV": 1.21}], "capture_of_a_carrier": {"charge_before": 2, "captures": "hole", "zero_phonon_line_eV": 4.02, "relaxation_energy_eV": 0.97, "mean_phonon_energy_meV": 94, "huang_rhys_factor": 10.4, "classical_barrier_to_nonradiative_capture_eV": 2.39, "emission_peak_if_radiative_eV": 3.05, "emission_width_at_300_K_eV": 0.73}}, "ground_state": {"method": "r²SCAN", "program": "our DFT code", "energy_above_hull_meV_per_atom": 0, "magnetic_order": "none"}, "notes_on_the_results": {"notes": ["VASP then relaxed the perfect cell and seven of the defect's structures in DD-RSH-CAM, on the same lattice. The perfect cell's atoms moved by up to 0.04 Å, which gained 0.93 eV, and the defect's structures were given the same moves beforehand. The valence-band top is the perfect cell's highest level, moved by r²SCAN's step from its k-point to the true top. The gap of 6.53 eV is DD-RSH-CAM's by our DFT code on r²SCAN's structure, plus the 0.18 eV by which relaxing widened it at the cell's k-point. DD-RSH-CAM's share of exact exchange falls from 100% at short range to 22% at long range, which is the inverse of the crystal's electronic permittivity, and is half way between at 0.3 Å. Where a band edge is made of d levels whose shell isn't full, DD-RSH-CAM's gap can be far too wide: by 1 to 3 eV in the monoxides from MnO to NiO (Liu et al., 2020, J. Phys.: Condens. Matter 32, 015502). In our tests it is 0.7 eV too wide in TiO₂, whose shell is empty, and in LiCoO₂, whose cobalt has no moment, it is 6.5 eV where HSE06 gives 4.2.", "With r²SCAN, VASP also relaxed the states that are stable or nearly so in a larger supercell, of 288 atoms whose images lie 15.2 Å apart, and corrected them likewise. That changed their energies by +0.13 eV at +3, +0.07 eV at +2, 0.00 eV at +1, −0.01 eV at 0, +0.01 eV at −1, +0.17 eV at −2 and +0.19 eV at −3. DD-RSH-CAM wasn't run in that cell, and its energies at those charges are given the same changes.", "As the Fermi level rises through the gap, the defect's charge goes from +3 to +2, then +1, then 0, then −1, then −2, then −3. (+3/+2) lies 4.02 eV above the valence-band top and 2.51 eV below the conduction-band bottom. (+2/+1) lies 4.61 eV above the valence-band top and 1.92 eV below the conduction-band bottom. (+1/0) lies 4.96 eV above the valence-band top and 1.57 eV below the conduction-band bottom. (0/−1) lies 5.11 eV above the valence-band top and 1.42 eV below the conduction-band bottom. (−1/−2) lies 5.20 eV above the valence-band top and 1.34 eV below the conduction-band bottom. (−2/−3) lies 5.32 eV above the valence-band top and 1.21 eV below the conduction-band bottom.", "Counting from the valence-band top, the study from r²SCAN's energies, in HSE06's gap of 5.2 eV, has (+3/+2) at 3.50 eV; (+2/+1) at 3.93 eV; (+1/0) at 4.27 eV; (0/−1) at 4.56 eV; (−1/−3) at 4.62 eV. That puts (+3/+2) 1.69 eV, (+2/+1) 1.27 eV, (+1/0) 0.92 eV, (0/−1) 0.63 eV and (−1/−3) 0.58 eV below HSE06's conduction-band bottom.", "At a charge of +3, it has 6 O at 1.92 to 2.10 Å, where Mg had 6 O at 2.08 to 2.14 Å. At a charge of +2, with one unpaired electron and 82% of the atoms' spin on one Nb, it has 6 O at 2.02 to 2.10 Å, where Mg had 6 O at 2.08 to 2.14 Å. At a charge of +1, with two unpaired electrons and 80% of the atoms' spin on one Nb, it has 6 O at 2.10 to 2.13 Å, where Mg had 6 O at 2.08 to 2.14 Å. At a charge of 0, with three unpaired electrons and 83% of the atoms' spin on two Nb, it has 6 O at 2.04 to 2.14 Å, where Mg had 6 O at 2.08 to 2.14 Å. At a charge of −1, with two unpaired electrons and 85% of the atoms' spin on three Nb, it has 6 O at 2.05 to 2.14 Å, where Mg had 6 O at 2.08 to 2.14 Å.", "The defect's own relaxation in DD-RSH-CAM gained 0.15 eV at +3, 0.05 eV at +2, 0.17 eV at +1, 0.58 eV at 0, 0.54 eV at −1, 0.91 eV at −2 and 0.70 eV at −3.", "At a charge of +2 the defect can capture a hole from the valence-band top, which frees 4.02 eV. The atoms then move, by 1.4 amu^½ Å in mass-weighted distance, and give 0.97 eV to phonons, so the emission peaks at 3.05 eV. Of that relaxation, 0.33 eV is the correction for the cell's size, mostly for the ions' polarisation beyond it. The motion and its forces are only those within the cell. By the forces that set off that motion, the phonons' mean energy is 94 meV, and so the Huang–Rhys factor is 10. That makes the band 0.71 eV wide at half its height in the cold, and 0.73 eV at 300 K. The two states' parabolas cross 2.4 eV up, which is the classical barrier to capture without light. Any error in DD-RSH-CAM's gap passes into these energies. Stiff modes rule the phonons' mean energy, so the Huang–Rhys factor is a lower bound. This isn't the light of a transition within Nb's own d or f shells, which wasn't calculated. This hybrid's light wasn't checked against measurement.", "The charges 0, −1 and −2 are stable by 0.08 eV at most, which is within this method's error, so they may not all be stable. In the study in r²SCAN, the last electron at a charge of −1, −2 and −3 is bound hardly more deeply, if at all, than one that traps itself in the perfect crystal, which gains 0.65 eV with its self-interaction avoided. So it may belong or pass to the host, and those charges may not be stable."]}, "run_times": {"this_property": ["Our DFT code, r²SCAN DFPT permittivity and Born charges with their ground state (36 atoms, 24 k-points, further k-points of its own for the field's response): 18 s on 16 vCPUs (AMD EPYC).", "Our DFT code, RPA@r²SCAN dielectric matrix at one q-point with its ground state (36 atoms, 2 k-points, 1,705 empty bands, 150 eV screening cutoff): 54 s on 16 vCPUs (AMD EPYC).", "Our DFT code, DD-RSH-CAM single point (36 atoms, 18 k-points): 98 s on 16 vCPUs (AMD EPYC).", "Our DFT code, DD-RSH-CAM's screened stand-in single point with band energies (36 atoms, 18 k-points, bands at 6 k-points): 3.8 min on 16 vCPUs (AMD EPYC).", "Our DFT code, r²SCAN single point (36 atoms, 24 k-points): 10 s on 4 vCPUs (AMD EPYC 9R45).", "Our DFT code, HSE06 single point with band energies (36 atoms, 18 k-points, bands at 6 k-points): 3.7 min on 16 vCPUs (AMD EPYC).", "Our DFT code, r²SCAN single point with band energies (36 atoms, 50 k-points, bands at 4 k-points): 7 s on 16 vCPUs (AMD EPYC).", "Our DFT code, r²SCAN DFPT Γ-point phonons, permittivity and Born charges with their ground state (36 atoms, 24 k-points, further k-points of its own for the field's response): 1.8 min on 16 vCPUs (Intel Xeon).", "pydefect, finite-size charge corrections, 65 runs: 2 to 4 s each on 4 vCPUs, summing to 3.0 min.", "Its runs, timed or not, include those on the perfect crystal, and the semilocal search for the defect's structures."]}}